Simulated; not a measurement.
{"material": "amorphous Be₀.₈Si₀.₂O₁.₂ on monolayer WS₂", "family": "amorphous insulators on monolayer channels", "design": {"channel": "WS2", "host": "Be", "guest": "Si", "share": 0.2, "nitrogen": 0}, "what": "one cell of amorphous Be₀.₈Si₀.₂O₁.₂", "formula": "Be52O78Si13", "method": "Quenched from the melt with the learned potential PET-MAD, which also gave the vibrations, and relaxed with its cell in r²SCAN (our DFT code). The gap with vibrations is from one snapshot, so its difference from the gap at rest is noisy. A gap is at Γ. It passes over one filled level for every 20 anions, and up to as many empty ones that are spread over fewer than ten atoms. The optical permittivity is from r²SCAN in VASP.", "check_against_measurements": {"summary": "This method failed its check, against 20 barriers for holes by photoemission on MoS₂ and WS₂ of one or more layers. A change of insulator was 1.31 eV off (root mean square), where 0.5 was allowed and predicting no change gives 1.28. The values were 1.0 eV off, and the worst, one each of TiO₂ and ZnO, 2.5 eV. Three changes of channel on silica were 0.95 eV off, against 0.57. Six conduction edges by internal photoemission were from 0.4 eV too low to 1.4 eV too high. These figures are from before hydrogen was tethered to the anions in the melt. The channel's gap, which the barrier for electrons subtracts, is unchecked, as are the density, the permittivity and the bonds.", "properties": {}}, "caveats": ["By our own rule, a cell is partly crystallised if its cations' strongest Bragg peak is over half a perfect crystal's. Glassy ones have 0.15 to 0.4 of it, and some lie between.", "The hybrid's gaps of these glasses can miss those of real films by about 2 eV either way. Silica's is 9.9 eV against a measured 8.9 (Afanas'ev and Stesmans, 2000)."], "quench_ps": 14.7, "partly_crystallised": false, "density_g_cm3": 2.393, "optical_permittivity_zz": 2.515, "gap_ev": {"r2scan": 5.176, "hse06": 6.335, "dielectric_dependent_pbe0": 8.57, "dielectric_dependent_pbe0_with_vibrations": 8.365}, "cations": {"Be": {"anions_around": 3.596, "median_bond_angstrom": 1.61}, "Si": {"anions_around": 4.077, "median_bond_angstrom": 1.633}}, "largest_force_left_ev_angstrom": 0.043, "structure_from_learned_potential": {"lattice_angstrom": [[11.325, 0.0, 0.0], [0.0, 11.325, 0.0], [0.0, 0.0, 11.325]], "sites_fractional": [["Be", 0.7364, 0.0828, 0.416], ["O", 0.8167, 0.1537, 0.7269], ["O", 0.0767, 0.5669, 0.985], ["O", 0.2185, 0.7562, 0.0683], ["O", 0.9405, 0.0059, 0.5862], ["Be", 0.9389, 0.9737, 0.3015], ["O", 0.1805, 0.7992, 0.863], ["Be", 0.2347, 0.6935, 0.7976], ["Be", 0.3313, 0.0558, 0.868], ["O", 0.6825, 0.5161, 0.4045], ["Be", 0.4779, 0.8643, 0.9608], ["O", 0.3163, 0.092, 0.7344], ["O", 0.1863, 0.5101, 0.3603], ["Be", 0.2016, 0.7554, 0.2093], ["O", 0.1459, 0.9923, 0.9856], ["O", 0.6605, 0.6712, 0.0363], ["O", 0.3457, 0.3116, 0.1378], ["O", 0.185, 0.8536, 0.3096], ["Be", 0.1433, 0.5464, 0.2314], ["Si", 0.7683, 0.5819, 0.0653], ["O", 0.7243, 0.8076, 0.2718], ["Be", 0.12, 0.3019, 0.8713], ["Be", 0.4701, 0.3683, 0.3521], ["Si", 0.437, 0.9626, 0.1669], ["Be", 0.8173, 0.522, 0.422], ["O", 0.9524, 0.7444, 0.8903], ["O", 0.9523, 0.8382, 0.3232], ["O", 0.7556, 0.4073, 0.7505], ["Be", 0.2964, 0.8076, 0.3702], ["O", 0.7159, 0.0119, 0.5397], ["O", 0.6868, 0.1225, 0.9257], ["Be", 0.6565, 0.0398, 0.0521], ["Be", 0.4026, 0.4658, 0.5682], ["O", 0.4811, 0.5057, 0.0818], ["Si", 0.2348, 0.8728, 0.9805], ["O", 0.9967, 0.7781, 0.6798], ["Be", 0.5333, 0.6516, 0.1174], ["O", 0.5693, 0.3431, 0.2478], ["O", 0.1651, 0.3994, 0.7794], ["Be", 0.5993, 0.4856, 0.505], ["O", 0.637, 0.1617, 0.1248], ["O", 0.3572, 0.9227, 0.9066], ["O", 0.4206, 0.0886, 0.2426], ["Si", 0.0615, 0.1268, 0.2506], ["Si", 0.6917, 0.869, 0.5341], ["Be", 0.9639, 0.0788, 0.4811], ["O", 0.1928, 0.1464, 0.1961], ["O", 0.6141, 0.5411, 0.6331], ["Be", 0.8235, 0.0806, 0.6076], ["O", 0.3755, 0.3754, 0.9132], ["O", 0.4749, 0.8714, 0.264], ["Be", 0.8521, 0.3033, 0.7402], ["Be", 0.2285, 0.0658, 0.0752], ["O", 0.8887, 0.6518, 0.1034], ["O", 0.1585, 0.3328, 0.9996], ["O", 0.9607, 0.3384, 0.6585], ["O", 0.6062, 0.1431, 0.3665], ["O", 0.4678, 0.9277, 0.6588], ["Si", 0.321, 0.5681, 0.3626], ["O", 0.7931, 0.6421, 0.7544], ["Be", 0.3385, 0.7044, 0.5867], ["O", 0.9911, 0.2502, 0.2823], ["Be", 0.3042, 0.461, 0.8095], ["O", 0.3838, 0.2473, 0.364], ["Be", 0.393, 0.0376, 0.6357], ["O", 0.8041, 0.0135, 0.3182], ["Be", 0.5756, 0.7863, 0.3088], ["Be", 0.5833, 0.6936, 0.9272], ["Si", 0.5354, 0.8174, 0.7196], ["Be", 0.9887, 0.919, 0.6739], ["O", 0.2887, 0.5962, 0.8872], ["O", 0.3047, 0.953, 0.1127], ["O", 0.8402, 0.5213, 0.5642], ["Be", 0.6413, 0.2278, 0.0085], ["O", 0.7692, 0.9694, 0.0933], ["O", 0.8138, 0.5057, 0.9578], ["O", 0.6218, 0.3604, 0.9856], ["Be", 0.7533, 0.9324, 0.2212], ["Be", 0.9038, 0.266, 0.3963], ["O", 0.4549, 0.7026, 0.6856], ["Be", 0.764, 0.3988, 0.8963], ["Be", 0.5079, 0.4436, 0.9509], ["Be", 0.9447, 0.4347, 0.5512], ["O", 0.2362, 0.5211, 0.1221], ["Si", 0.4622, 0.1273, 0.3819], ["O", 0.0335, 0.9562, 0.7912], ["Be", 0.1114, 0.4595, 0.063], ["O", 0.3904, 0.4758, 0.7015], ["Be", 0.4971, 0.5671, 0.7251], ["Si", 0.835, 0.7617, 0.3532], ["Be", 0.3642, 0.4596, 0.1564], ["Be", 0.8908, 0.0214, 0.0673], ["Be", 0.079, 0.7715, 0.3504], ["O", 0.5756, 0.8442, 0.4534], ["O", 0.524, 0.5692, 0.8686], ["O", 0.853, 0.2866, 0.8897], ["Be", 0.5972, 0.4178, 0.1315], ["O", 0.3458, 0.8137, 0.4958], ["Be", 0.1977, 0.1627, 0.7168], ["O", 0.3506, 0.5797, 0.5023], ["O", 0.3111, 0.1495, 0.977], ["O", 0.3144, 0.6904, 0.2927], ["O", 0.2194, 0.6915, 0.6645], ["O", 0.9815, 0.0378, 0.171], ["O", 0.4943, 0.4046, 0.4877], ["Be", 0.1213, 0.5645, 0.4685], ["Be", 0.9678, 0.6463, 0.9818], ["Be", 0.6462, 0.558, 0.2825], ["O", 0.5649, 0.818, 0.8593], ["Be", 0.4533, 0.8958, 0.5076], ["Be", 0.9627, 0.612, 0.2134], ["Si", 0.3001, 0.2919, 0.0038], ["O", 0.0885, 0.6945, 0.4731], ["Be", 0.9877, 0.3873, 0.2842], ["Si", 0.7516, 0.5336, 0.679], ["O", 0.0263, 0.4706, 0.1904], ["O", 0.1738, 0.2433, 0.6094], ["O", 0.9132, 0.4025, 0.4037], ["Be", 0.2018, 0.6207, 0.0128], ["O", 0.5602, 0.6578, 0.2541], ["Be", 0.0481, 0.8239, 0.829], ["O", 0.5307, 0.9635, 0.056], ["O", 0.0859, 0.4702, 0.5609], ["O", 0.4213, 0.0464, 0.4918], ["O", 0.8533, 0.1707, 0.4737], ["O", 0.0857, 0.6737, 0.2376], ["O", 0.7102, 0.4996, 0.1704], ["O", 0.9184, 0.0738, 0.9433], ["O", 0.7992, 0.7868, 0.4888], ["Be", 0.0563, 0.0529, 0.8825], ["O", 0.8726, 0.6236, 0.3333], ["Be", 0.6123, 0.2176, 0.2421], ["O", 0.1111, 0.1757, 0.8258], ["Si", 0.1063, 0.3592, 0.6524], ["Si", 0.8179, 0.1481, 0.8718], ["O", 0.6674, 0.8233, 0.6657], ["O", 0.0415, 0.0553, 0.3743], ["O", 0.3958, 0.4716, 0.2925], ["O", 0.4566, 0.7272, 0.0171], ["Be", 0.3256, 0.2116, 0.236], ["Be", 0.9009, 0.7155, 0.7691], ["Be", 0.4121, 0.6215, 0.9412], ["Be", 0.1007, 0.7242, 0.6055]]}, "structure_after_r2scan": {"lattice_angstrom": [[11.242, 0.011, 0.122], [0.011, 11.357, 0.041], [0.122, 0.041, 11.315]], "sites_fractional": [["Be", 0.734, 0.0828, 0.4163], ["O", 0.8128, 0.1545, 0.7262], ["O", 0.08, 0.5686, 0.9847], ["O", 0.2197, 0.7566, 0.0663], ["O", 0.9375, 0.0069, 0.5855], ["Be", 0.939, 0.9743, 0.2994], ["O", 0.1819, 0.8021, 0.861], ["Be", 0.2347, 0.6955, 0.7955], ["Be", 0.3315, 0.0564, 0.868], ["O", 0.6834, 0.5173, 0.4061], ["Be", 0.479, 0.8618, 0.9637], ["O", 0.3164, 0.0929, 0.7354], ["O", 0.1843, 0.509, 0.3604], ["Be", 0.205, 0.7527, 0.2081], ["O", 0.1465, 0.9944, 0.9826], ["O", 0.6633, 0.6691, 0.034], ["O", 0.3483, 0.3101, 0.1375], ["O", 0.1915, 0.8512, 0.3069], ["Be", 0.145, 0.5465, 0.231], ["Si", 0.7717, 0.581, 0.0645], ["O", 0.7233, 0.8088, 0.2707], ["Be", 0.1186, 0.3029, 0.8742], ["Be", 0.4719, 0.3665, 0.3545], ["Si", 0.4306, 0.9589, 0.1712], ["Be", 0.8185, 0.5245, 0.424], ["O", 0.9531, 0.7471, 0.8907], ["O", 0.954, 0.8391, 0.3182], ["O", 0.7542, 0.4089, 0.7534], ["Be", 0.3118, 0.8084, 0.3585], ["O", 0.7127, 0.0125, 0.5407], ["O", 0.6836, 0.1192, 0.9265], ["Be", 0.6554, 0.0377, 0.0541], ["Be", 0.4014, 0.4644, 0.5687], ["O", 0.4871, 0.5023, 0.0855], ["Si", 0.2347, 0.8739, 0.9791], ["O", 0.9942, 0.7814, 0.6796], ["Be", 0.5337, 0.6473, 0.118], ["O", 0.5739, 0.3416, 0.2505], ["O", 0.1635, 0.4014, 0.7819], ["Be", 0.6, 0.4837, 0.5073], ["O", 0.6336, 0.1598, 0.1256], ["O", 0.3605, 0.9233, 0.907], ["O", 0.4185, 0.0845, 0.2457], ["Si", 0.0598, 0.1291, 0.2481], ["Si", 0.6906, 0.87, 0.5323], ["Be", 0.9611, 0.0795, 0.4793], ["O", 0.1931, 0.1483, 0.1943], ["O", 0.6143, 0.5414, 0.6338], ["Be", 0.8195, 0.0821, 0.6077], ["O", 0.3767, 0.3791, 0.9152], ["O", 0.4565, 0.8641, 0.2713], ["Be", 0.8499, 0.3045, 0.7419], ["Be", 0.2282, 0.0673, 0.0729], ["O", 0.8907, 0.6523, 0.1027], ["O", 0.1583, 0.3327, 0.0018], ["O", 0.9606, 0.3378, 0.6594], ["O", 0.6039, 0.1411, 0.3674], ["O", 0.464, 0.9249, 0.6588], ["Si", 0.3207, 0.565, 0.3621], ["O", 0.7909, 0.6436, 0.7572], ["Be", 0.3358, 0.7031, 0.583], ["O", 0.9881, 0.2517, 0.2807], ["Be", 0.3042, 0.4622, 0.8105], ["O", 0.3824, 0.2462, 0.3642], ["Be", 0.3921, 0.0366, 0.6367], ["O", 0.8034, 0.0135, 0.3186], ["Be", 0.571, 0.7852, 0.31], ["Be", 0.5873, 0.692, 0.9259], ["Si", 0.5325, 0.8156, 0.7201], ["Be", 0.988, 0.9221, 0.6728], ["O", 0.2897, 0.5993, 0.8847], ["O", 0.3014, 0.9541, 0.112], ["O", 0.8414, 0.5235, 0.5659], ["Be", 0.6389, 0.2255, 0.0084], ["O", 0.7697, 0.9698, 0.0941], ["O", 0.8181, 0.5021, 0.9589], ["O", 0.6253, 0.3589, 0.9842], ["Be", 0.753, 0.9338, 0.2222], ["Be", 0.9003, 0.2681, 0.3965], ["O", 0.452, 0.7015, 0.6872], ["Be", 0.761, 0.3972, 0.9008], ["Be", 0.51, 0.4444, 0.9528], ["Be", 0.9454, 0.4352, 0.553], ["O", 0.2391, 0.5203, 0.1209], ["Si", 0.4587, 0.1255, 0.3832], ["O", 0.0371, 0.9591, 0.7872], ["Be", 0.1128, 0.4608, 0.0632], ["O", 0.3908, 0.4753, 0.7019], ["Be", 0.4968, 0.5663, 0.7247], ["Si", 0.8353, 0.763, 0.3502], ["Be", 0.3669, 0.4575, 0.1572], ["Be", 0.8917, 0.0216, 0.0658], ["Be", 0.0826, 0.7727, 0.3497], ["O", 0.5753, 0.8471, 0.4511], ["O", 0.5256, 0.5694, 0.8683], ["O", 0.8506, 0.284, 0.8899], ["Be", 0.6003, 0.4174, 0.1345], ["O", 0.3472, 0.8096, 0.4912], ["Be", 0.1996, 0.1657, 0.7172], ["O", 0.3491, 0.5771, 0.5016], ["O", 0.313, 0.151, 0.976], ["O", 0.3167, 0.6842, 0.2878], ["O", 0.2161, 0.6917, 0.6633], ["O", 0.9815, 0.0411, 0.1682], ["O", 0.4953, 0.4018, 0.4899], ["Be", 0.1202, 0.5662, 0.4687], ["Be", 0.9726, 0.6499, 0.9821], ["Be", 0.6481, 0.559, 0.284], ["O", 0.5654, 0.8166, 0.8589], ["Be", 0.4506, 0.894, 0.5084], ["Be", 0.9642, 0.6127, 0.2125], ["Si", 0.3011, 0.2924, 0.0046], ["O", 0.087, 0.6956, 0.4723], ["Be", 0.9888, 0.3881, 0.2846], ["Si", 0.7513, 0.5351, 0.6819], ["O", 0.0272, 0.4718, 0.1902], ["O", 0.1787, 0.2483, 0.6105], ["O", 0.9152, 0.4035, 0.4061], ["Be", 0.2046, 0.6219, 0.012], ["O", 0.5609, 0.6579, 0.2548], ["Be", 0.0493, 0.827, 0.8261], ["O", 0.5311, 0.9563, 0.0636], ["O", 0.0861, 0.4731, 0.5639], ["O", 0.4171, 0.0447, 0.4937], ["O", 0.8501, 0.1714, 0.4733], ["O", 0.0873, 0.6733, 0.2369], ["O", 0.7126, 0.5, 0.1717], ["O", 0.9174, 0.0722, 0.9403], ["O", 0.7993, 0.7884, 0.4861], ["Be", 0.0568, 0.0544, 0.8798], ["O", 0.8726, 0.6249, 0.3324], ["Be", 0.6135, 0.216, 0.2434], ["O", 0.1112, 0.1783, 0.8268], ["Si", 0.107, 0.3617, 0.6546], ["Si", 0.8159, 0.1462, 0.8707], ["O", 0.665, 0.8209, 0.6631], ["O", 0.0399, 0.0557, 0.3716], ["O", 0.3963, 0.4672, 0.2938], ["O", 0.4568, 0.7243, 0.0183], ["Be", 0.326, 0.2113, 0.2362], ["Be", 0.8992, 0.7178, 0.7714], ["Be", 0.4123, 0.6261, 0.9356], ["Be", 0.0982, 0.7256, 0.604]]}, "run_times": ["r²SCAN and HSE06 on the channel in our DFT code, 2 runs (3 to 12 atoms): 22 to 28 s each on 16 vCPUs (AMD EPYC, Intel Xeon).", "melt, quench and vibrations of the glass with PET-MAD, 6 runs (143 atoms): 2,353 to 3,556 s each on 4 vCPUs (AMD EPYC).", "r²SCAN relaxation of the glass in our DFT code, 6 runs (143 atoms): 131 to 321 s each on 16 vCPUs (AMD EPYC, Intel Xeon).", "levels of the glass in our DFT code, once with HSE06 and twice with dielectric-dependent PBE0, 6 runs (143 atoms): 154 to 404 s each on 16 vCPUs (AMD EPYC, Intel Xeon).", "melt and quench of the film with PET-MAD, 16 runs (166 atoms): 2,643 to 6,066 s each on 4 vCPUs (AMD EPYC).", "relaxation of the sheet on the film with PET-MAD and D3, 16 runs (202 atoms): 219 to 972 s each on 4 vCPUs (AMD EPYC, Intel Xeon).", "r²SCAN+rVV10 relaxation of the stack in our DFT code, 16 runs (202 atoms): 45 to 207 s each on 16 vCPUs (AMD EPYC, Intel Xeon)."]}